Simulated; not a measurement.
{"title": "Selective deposition: a molecule's loss from a full layer of EtOH [ethanol] on bare C54-TiSi₂(001), by H₂ [hydrogen]", "notation": "A star marks what is bound to the surface. Where an atom or a bond is called the face's, it may be the layer's.", "scope": "Only a few sorts of loss were searched, and “the by-product” is whatever leaves the layer. The co-reactant has to react within the layer. Any that splits elsewhere on the metal and diffuses in is left out. No other isomer of what leaves was searched.", "series": [{"series": "Selective deposition: a molecule's loss from a layer of EtOH [ethanol] on each surface, by H₂ [hydrogen]", "what_changes": "the surface"}, {"series": "Selective deposition: a molecule's loss from a layer of each inhibitor on bare C54-TiSi₂(001), by H₂ [hydrogen]", "what_changes": "the inhibitor"}, {"series": "Selective deposition: a molecule's loss from a layer of EtOH [ethanol] on bare C54-TiSi₂(001), by each co-reactant", "what_changes": "the co-reactant"}], "method": {"slab": "The slab was cut from the bulk crystal, with 4 atomic layers. The lowest 2 are held at the bulk's places. It carries a layer of C₂H₅O and H from EtOH, held by O–Ti bonds (EtOH → C₂H₅O* + H*), with 8 in the cell, or 5.1 per nm². Learned potentials proposed that packing, and it's full by our own criterion. For each sort of loss up to three molecules were tried, from the half that the potential finds better held (or the nearest pairs, for a disulfide), and the easiest is given. A weaker one may go sooner, and the last ones later. For this record DFT relaxed all but the 48 held atoms of the slab's 168 (Ti₃₂Si₆₄C₁₆H₄₈O₈), in a periodic cell of 12.55 by 12.62 Å at 98° (1.57 nm²) that is 27.5 Å high.", "dft": "Plane-wave PAW DFT, with a cutoff of 540 eV (around which the plane waves fade out), a 2×2 mesh of k-points shifted from Γ by 0.5 and 0.5 of a step, Gaussian smearing of 0.2 eV and a dipole correction. Each gas is one molecule in a box, at the same cutoff. Structures were converged on r²SCAN+rVV10's own forces, to 0.03 eV/Å unless a doubt says otherwise, by our optimiser, in which a learned potential only chooses the next point. Each energy is then a single point with a search for lower electronic states, magnetic ones included. The values in optB88-vdW, rev-vdW-DF2 and RPBE are such single points on r²SCAN+rVV10's structures, and not those methods' own minima or saddles. RPBE has no dispersion term, so can put a state that dispersion binds, as it does a large adsorbed molecule, far too high.", "search_for_poses": "The bound state is the lowest unreacted one that the searches for reactions met, so only places near the reacting sites were tried.", "search_for_reactions": "The sorts of reaction were chosen by rule, from the molecule's groups and the face's sites. Each was searched with the potential PET-MAD (PET-MAD-S 1.6, learned from r²SCAN without spin), with D3(BJ) added, from many docked starts at a few sites of each kind, by climbing from half-made bonds and by driving them. DFT followed the likeliest paths of the likeliest sorts, going by their tops and by how firmly their products are held. A product is its own path's, and a lower one may lie at another site. A saddle has a negative curvature in DFT, and was followed down on both sides. No barrier was searched for between the gas, the bound state and a path's own start. A lower path, or another reaction altogether, may exist.", "warnings": "The optimiser's points go through the program's interface for dynamics, which can warn of a trajectory's energy whenever the search jumps to an unrelated structure. A real change of electronic state at a given structure shows against its single point, and is then listed as a doubt.", "states": "All of these are r²SCAN+rVV10's, unless a key names another method. An atom's number is its place in the cell, and a bonded neighbour is any atom within about 1.3 times the sum of the covalent radii, which at a saddle can be a mere contact. Energies count from the surface before the step, with any arriving gas far away. An imaginary wavenumber is from DFT's curvature along a direction that the optimiser's model gave, so its size is a lower limit. Where a molecule has no bound empty level, its LUMO is a state of its box. The dipole is the whole cell's, and is positive where its positive end is on top. Lists of vibrations hold the other atoms still, and so can give a smaller imaginary one. Positions are those of the molecule and the atoms that hold it, with the vacuum along +z."}, "known_errors": ["This method's transition states missed our check against measurements: r²SCAN+rVV10 put 18 of 19, mostly of small molecules on silicon and metals, lower against the gas than experiments do, and was off by 0.38 eV on average (76% of their mean size, or 3.7 decades in a rate at 250 °C), and rev-vdW-DF2 by 0.30 eV (59%). A second check judged r²SCAN+rVV10's mean errors by pass marks that we fixed beforehand. Its measurements are mostly of small molecules, and its desorptions mostly of weakly bound ones, near 200 K. The 55 free-energy barriers to desorption from metals were 22% off, mostly too high, which passes, but is no better than guessing one value for all (rev-vdW-DF2 was 30% off, mostly too low, and misses). Without Au and Ag r²SCAN+rVV10's error is 32%, which would miss. The 31 on bare oxides and graphite were 18% off, which passes (rev-vdW-DF2 was 29% off, and misses). The 20 prefactors of desorption were 1.5 decades off, mostly too high, which only just passes, but is no better than guessing one value for all. The 16 free-energy barriers to a first reaction on metals were 26% off, mostly too low, which misses (rev-vdW-DF2 was 26% off, mostly too low, and misses). The 14 free-energy barriers to a layer's decomposition on metals were 51% off, mostly too high, which misses, and is no better than guessing one value for all (rev-vdW-DF2 was 50% off, and misses). The worst was four times too high, in a perfect layer that left its fragments no free site, and 3 more layers gave no value. The 10 chances that a precursor reacts at a collision were 4.2 decades off, too high in 8, which misses, and is no better than guessing one value for all (rev-vdW-DF2 was 4.0 decades off, too high in 8, and misses). About half of those references are our estimates from the dose that saturates a face, whereas the calculation is for its best site. The 12 chances that H₂ or CH₄ reacts at a collision with a metal were 1.6 decades off, too high in 12, which passes (rev-vdW-DF2 was 1.0 decades off, too high in 10, and passes). The 43 full layers' densities were 27% off, which misses. On metals the outcome was right for 42 of 43 molecules that react on heating, and 18 of 27 that leave whole, which misses. Another 5 of its slowest cases hadn't ended. No rate was checked for a precursor of Mo, Ru or Hf, on a native oxide, or for any precursor on a layer.", "Outside the rates, energies are electronic ones, extrapolated to no smearing, with no zero-point, thermal or entropy terms and no spin–orbit coupling. They hold for this slab and coverage, and the slab's size wasn't varied for this case.", "The layer is one small, perfect patch, and its neighbours' rearranging adds noise to every energy. A molecule beside a gap, a step or an earlier loss may go much sooner. One that has made further bonds to the face or to its neighbours, which this layer leaves out, may go much later.", "These are calculated steps on ideal slabs, and no forecast of whether or where a film grows, even where the methods agree. A rule that we built on such steps called 22 of 50 published cases of selective deposition rightly (44%), where always saying “no selectivity” gets 25.", "The TiSi₂(001) slab isn't in its lowest form. The values here count from the slab as it was prepared, unless they say otherwise. We didn't test whether a state has taken a lower form."], "doubts": ["Some of these results are doubtful; see the notes after them."], "binding": {"reference": "The binding counts from another form of the surface, 0.04 eV below the prepared one in r²SCAN+rVV10, which was met in this search, so that the surface's own rearrangement isn't taken for binding. “The surface alone” below is that form, whose levels and dipole can differ from the prepared one's.", "value": {"quantity": "adsorption energy, which is negative where it binds. With its sign turned it's the barrier to desorption, if none lies in the way of adsorption", "eV": {"r²SCAN+rVV10": -0.04, "optB88-vdW": -0.06, "rev-vdW-DF2": -0.04, "RPBE": 0.04}, "agreement": "The slab's 3 methods with dispersion agree on the sign, and span 0.02 eV, about a value near zero. RPBE, without dispersion, has the opposite sign to r²SCAN+rVV10."}, "held_by": "no bond or hydrogen bond, going by distances", "shortest_distances_Å": {"its H to the face's H": 2.78}, "states": {"the surface alone": {"bonded_neighbours_Å": {"H121": "C116 1.10", "H139": "C134 1.10"}, "bader_charges_e": {"H121": -0.01, "H139": 0.0}, "work_function_eV": 3.37, "dipole_e_Å": 0.47}, "the free molecule": {"bonded_neighbours_Å": {"H169": "H170 0.74"}, "bader_charges_e": {"H169": 0.0}, "homo_lumo_gap_eV": {"r²SCAN+rVV10": 10.91}}, "the bound molecule": {"bonded_neighbours_Å": {"H121": "C116 1.10", "H139": "C134 1.10", "H169": "H170 0.74"}, "bader_charges_e": {"H121": -0.01, "H139": 0.0, "H169": 0.0, "sum over the atoms from the gas": 0.0}, "work_function_eV": 3.37, "dipole_e_Å": 0.47}}, "vibrations": {"method": "r²SCAN+rVV10, harmonic, with imaginary wavenumbers written as negative", "moving_atoms": "H2", "zero_point_energy_less_the_reactants_eV": 0.02, "wavenumbers_per_cm": [4409, 123, 94, 62, -44, -65]}, "positions_Å": "C116 10.12 9.61 15.70; H121 10.80 10.20 16.33; C134 13.39 7.06 15.71; H139 12.69 7.90 15.82; H169 11.59 8.41 18.32; H170 11.07 7.98 18.63"}, "reactions": [{"sort": "the group's replacement by the co-reactant", "equation": "C₂H₅O* + H₂ → EtOH + H*", "reacting_bonds": {"where_the_path's_search_began": "at a Ti atom bonded to one O, eight Si and two Ti, for the first molecule that was tried", "bonds_to_form": ["H170–O108"], "bonds_to_break": ["H169–H170"], "pairs_that_the_search_drew_together": ["H169–Ti76"], "bonds_free_to_break_or_stay": ["O108–Ti76"]}, "outcome": "One saddle was found on the path.", "doubts": ["Some of these results are doubtful; see the notes after them."], "reference": "Its energies count from another form of the surface, 0.04 eV below the prepared one in r²SCAN+rVV10.", "values": [{"quantity": "barrier, from the bound molecule to the highest saddle", "eV": {"r²SCAN+rVV10": 0.86, "optB88-vdW": 0.94, "rev-vdW-DF2": 0.85, "RPBE": 0.89}, "agreement": "The slab's 3 methods with dispersion span 0.09 eV, or 10% of r²SCAN+rVV10's value."}, {"quantity": "energy of the highest saddle, from the reactants apart", "eV": {"r²SCAN+rVV10": 0.82, "optB88-vdW": 0.87, "rev-vdW-DF2": 0.81, "RPBE": 0.93}, "agreement": "The slab's 3 methods with dispersion agree on the sign, and span 0.06 eV, or 7% of r²SCAN+rVV10's value. RPBE, without dispersion, has the same sign as r²SCAN+rVV10."}, {"quantity": "reaction energy with all the products on the surface, from the reactants apart", "eV": {"r²SCAN+rVV10": 0.35, "optB88-vdW": 0.5, "rev-vdW-DF2": 0.44, "RPBE": 0.53}, "agreement": "The slab's 3 methods with dispersion agree on the sign, and span 0.15 eV, or 43% of r²SCAN+rVV10's value. RPBE, without dispersion, has the same sign as r²SCAN+rVV10."}, {"quantity": "reaction energy with the by-product in the gas, from the reactants apart", "eV": {"r²SCAN+rVV10": 1.56, "optB88-vdW": 1.69, "rev-vdW-DF2": 1.47, "RPBE": 0.59}, "agreement": "The slab's 3 methods with dispersion agree on the sign, and span 0.22 eV, or 14% of r²SCAN+rVV10's value. RPBE, without dispersion, has the same sign as r²SCAN+rVV10."}, {"quantity": "desorption energy of the by-product, which includes the surface's relaxation afterwards, with no barrier searched for", "eV": {"r²SCAN+rVV10": 1.21, "optB88-vdW": 1.19, "rev-vdW-DF2": 1.04, "RPBE": 0.05}, "agreement": "The slab's 3 methods with dispersion agree on the sign, and span 0.17 eV, or 14% of r²SCAN+rVV10's value. RPBE, without dispersion, has the same sign as r²SCAN+rVV10."}], "states": [{"state": "the path's start", "is": "a minimum", "energy_eV": 0.1, "lengths_Å": {"H170–O108": 3.28, "H169–H170": 0.75, "H169–Ti76": 4.36, "O108–Ti76": 1.81}}, {"state": "the saddle", "is": "a saddle", "energy_eV": 0.82, "lengths_Å": {"H170–O108": 1.4, "H169–H170": 0.88, "H169–Ti76": 3.21, "O108–Ti76": 1.96}, "angles_deg": {"H169–H170–O108": 172, "Ti76–O108–H170": 101}, "imaginary_wavenumber_per_cm": 720, "bonded_neighbours_Å": {"Ti76": "O108 1.96, H159 2.02, 8 Si at 2.65 to 3.00", "O108": "C107 1.42, Ti76 1.96", "H169": "H170 0.88, Si96 1.81", "H170": "H169 0.88"}, "bader_charges_e": {"Ti76": 1.49, "O108": -1.15, "H169": -0.38, "H170": 0.32}, "work_function_eV": 3.34, "dipole_e_Å": 0.48, "other_bonds_since_the_reactants": "Ti76–H159 and Si96–H169 formed"}, {"state": "the path's end", "is": "a minimum", "energy_eV": 0.35, "lengths_Å": {"H170–O108": 0.99, "H169–H170": 1.47, "H169–Ti76": 3.17, "O108–Ti76": 2.14}, "bonded_neighbours_Å": {"Ti76": "H159 1.97, O108 2.14, 8 Si at 2.63 to 3.01", "O108": "H170 0.99, C107 1.45, Ti76 2.14", "H169": "Si96 1.53", "H170": "O108 0.99"}, "bader_charges_e": {"Ti76": 1.4, "O108": -1.19, "H169": -0.68, "H170": 0.58}, "work_function_eV": 3.21, "dipole_e_Å": 0.6, "other_bonds_since_the_reactants": "Ti76–H159 and Si96–H169 formed"}, {"state": "the surface after the step", "is": "a minimum", "lengths_Å": {"H169–Ti76": 1.98}, "bonded_neighbours_Å": {"Ti76": "H169 1.98, H159 1.99, 8 Si at 2.58 to 2.87", "H169": "Si96 1.67, Ti76 1.98"}, "bader_charges_e": {"Ti76": 1.33, "H169": -0.67}, "work_function_eV": 3.44, "dipole_e_Å": 0.4, "other_bonds_since_the_reactants": "Ti76–H159 and Si96–H169 formed"}, {"state": "the leaving gas", "is": "a molecule of C₂H₆O", "lengths_Å": {"H170–O108": 0.96}, "bonded_neighbours_Å": {"O108": "H170 0.96, C107 1.43", "H170": "O108 0.96"}, "bader_charges_e": {"O108": -1.11, "H170": 0.56}, "homo_lumo_gap_eV": {"r²SCAN+rVV10": 6.33}}], "vibrations_at_its_top": {"method": "r²SCAN+rVV10, harmonic, with imaginary wavenumbers written as negative", "moving_atoms": "C2H9OSi", "zero_point_energy_less_the_reactants_eV": 0.09, "wavenumbers_per_cm": [3108, 3095, 3019, 3007, 2950, 2341, 1981, 1634, 1491, 1472, 1471, 1393, 1376, 1317, 1298, 1172, 1122, 1103, 1051, 908, 881, 791, 772, 743, 654, 527, 487, 464, 349, 293, 291, 256, 226, 191, 164, 90, 72, 63, -710]}, "positions_Å": {"the saddle": "Ti76 5.73 8.52 12.57; Si96 7.62 10.79 12.39; C106 5.62 8.88 16.83; C107 5.23 9.40 15.46; O108 6.10 8.90 14.46; H109 6.63 9.19 17.09; H110 5.58 7.79 16.84; H111 4.93 9.26 17.58; H112 4.20 9.12 15.21; H113 5.27 10.50 15.43; H169 7.73 10.46 14.16; H170 7.14 9.84 14.34", "the surface after the step": "Ti76 5.82 8.56 12.41; Si96 7.51 10.59 12.43; H169 7.01 9.56 13.65"}, "notes_on_the_results": {"doubts": ["As the surface before the step was relaxed, Ti73–H114 parted, so it may differ from its description.", "By the path's end, Si96–H169 formed too. The energies include that."]}}], "rates": {"about": "Rates are by transition-state theory, from each named method's energies on r²SCAN+rVV10's structures, with a value for each temperature. The spread is the range of the methods' logarithms. rev-vdW-DF2 and optB88-vdW are close kin, so their agreement shows little. Gases are ideal, with their translation, rigid rotation, symmetry number and spin. Calculated vibrations are r²SCAN+rVV10's harmonic ones, of the whole molecule and of the surface's light atoms that it engages. A small imaginary one counts as real, and any under 50 cm⁻¹ is raised to that. Every site is taken to cover 0.2 nm², to match the calculated one, to ignore its neighbours and to trap each molecule that strikes it while it's empty. Desorption follows from that by detailed balance. “At once” marks a constant over kT/h, about 10¹³ s⁻¹, where this theory fails and no spread is given. A reaction's rate is how fast an unreacted site is converted for good, if that were its only reaction. A layer's group that leaves as a molecule counts as lost only once it's in the gas. The rate includes the wait for a molecule, so it can't exceed the collisions, and methods that all reach that limit may still differ on the barrier. Tunnelling, other conformers and a weakly bound molecule's free gliding are left out, so the spread isn't the whole error. These are single steps on an ideal face, and not rates of growth.", "celsius": [150, 250, 350, 450], "gas_pressure_Pa": 10, "log10_collisions_with_a_site_per_second": [5.3, 5.2, 5.2, 5.1], "the_whole_molecule": {"vibrations": "calculated", "entropy_of_adsorption_J_per_mol_K_at_250_C_and_1_bar": -39, "desorption": {"log10_prefactor_per_second_at_250_C": 11.0, "log10_rate_constant_per_second": {"r²SCAN+rVV10": [11.7, 11.6, 11.5, 11.4], "rev-vdW-DF2": [11.6, 11.5, 11.4, 11.3], "optB88-vdW": [11.4, 11.3, 11.3, 11.2], "spread": [0.3, 0.3, 0.2, 0.2]}}, "log10_share_of_sites_taken_if_it_did_not_react": {"r²SCAN+rVV10": [-6.4, -6.3, -6.3, -6.2], "rev-vdW-DF2": [-6.3, -6.3, -6.2, -6.2], "optB88-vdW": [-6.1, -6.1, -6.1, -6.1], "spread": [0.3, 0.2, 0.2, 0.1]}}, "reactions": [{"equation": "C₂H₅O* + H₂ → EtOH + H*", "vibrations": "calculated", "over_its_transition_state_from_the_bound_molecule": {"log10_prefactor_per_second_at_250_C": 8.5, "arrhenius_activation_energy_eV_at_250_C": {"r²SCAN+rVV10": 0.81, "rev-vdW-DF2": 0.8, "optB88-vdW": 0.89}, "log10_rate_constant_per_second": {"r²SCAN+rVV10": [-1.2, 0.7, 1.9, 2.8], "rev-vdW-DF2": [-1.1, 0.8, 2.0, 2.9], "optB88-vdW": [-2.1, -0.1, 1.3, 2.3], "spread": [1.0, 0.9, 0.7, 0.6]}}, "log10_reverse_rate_constant_per_second": {"r²SCAN+rVV10": [8.8, 9.6, 10.2, 10.6], "rev-vdW-DF2": [10.0, 10.6, 11.0, 11.2], "optB88-vdW": [9.9, 10.5, 10.9, 11.2], "spread": [1.2, 1.0, 0.8, 0.6]}, "desorption_of_its_by_product": {"log10_prefactor_per_second_at_250_C": 17.1, "arrhenius_activation_energy_eV_at_250_C": {"r²SCAN+rVV10": 1.06, "rev-vdW-DF2": 0.89, "optB88-vdW": 1.04}, "log10_rate_constant_per_second": {"r²SCAN+rVV10": [4.5, 6.9, 8.6, 9.7], "rev-vdW-DF2": [6.5, 8.5, 9.9, 10.9], "optB88-vdW": [4.7, 7.1, 8.7, 9.8], "spread": [2.0, 1.6, 1.3, 1.2]}}, "log10_chance_that_a_colliding_molecule_reacts_before_it_leaves": {"r²SCAN+rVV10": [-17.1, -13.5, -11.1, -9.5], "rev-vdW-DF2": [-16.1, -12.7, -10.5, -9.0], "optB88-vdW": [-18.7, -14.8, -12.2, -10.3], "spread": [2.6, 2.1, 1.7, 1.3]}, "log10_rate_per_site_per_second": {"r²SCAN+rVV10": [-11.9, -8.3, -6.0, -4.3], "rev-vdW-DF2": [-10.9, -7.5, -5.3, -3.8], "optB88-vdW": [-13.5, -9.6, -7.0, -5.2], "spread": [2.6, 2.1, 1.7, 1.4]}}]}, "notes_on_the_results": {"doubts": ["This four-layer slab takes a slight (2×1) distortion, which is calculated and not a measured one.", "The layer is crowded, in that its weakest molecule gains 1.0 eV less than a lone one in r²SCAN+rVV10. Any one molecule's loss can relieve that, so a fast loss may only thin the layer."]}, "run_times": ["r²SCAN+rVV10 relaxation, with the learned potential PET-MAD choosing the steps, 6 runs (161 to 170 atoms): 194 to 909 s each on 16 vCPUs (Intel Xeon).", "r²SCAN+rVV10 single point, with a search for lower electronic states, 9 runs (161 to 170 atoms): 650 to 2,070 s each on 16 vCPUs (AMD EPYC, Intel Xeon).", "r²SCAN+rVV10 relaxation of a molecule in the DFT code, with the learned potential PET-MAD choosing the steps, 2 runs (2 to 9 atoms): 13 to 29 s each on 8 vCPUs (AMD EPYC, Intel Xeon).", "r²SCAN+rVV10 single point of a molecule in the DFT code, with a search for lower electronic states, 2 runs (2 to 9 atoms): 18 s each on 8 vCPUs (AMD EPYC).", "search for the step's paths with the learned potential PET-MAD and D3(BJ) (170 atoms): 3,823 s on 32 vCPUs (Intel Xeon).", "r²SCAN+rVV10 search for saddles and their ends in the DFT code, with the learned potential PET-MAD choosing the steps (170 atoms): 10,261 s on 16 vCPUs (Intel Xeon).", "anneals by molecular dynamics, and relaxations with a learned potential, and not DFT (161 atoms): 72 s on one shared H100.", "rev-vdW-DF2 single point of a molecule in the DFT code, with a search for lower electronic states, 2 runs (2 to 9 atoms): 10 to 16 s each on 8 vCPUs (AMD EPYC).", "optB88-vdW single point of a molecule in the DFT code, with a search for lower electronic states, 2 runs (2 to 9 atoms): 10 to 54 s each on 8 vCPUs (AMD EPYC, Intel Xeon).", "RPBE single point of a molecule in the DFT code, with a search for lower electronic states, 2 runs (2 to 9 atoms): 6 to 33 s each on 8 vCPUs (AMD EPYC, Intel Xeon).", "rev-vdW-DF2 single point, with a search for lower electronic states (168 atoms): 672 s on 16 vCPUs (Intel Xeon).", "optB88-vdW single point, with a search for lower electronic states (168 atoms): 480 s on 16 vCPUs (AMD EPYC).", "RPBE single point, with a search for lower electronic states (168 atoms): 437 s on 16 vCPUs (AMD EPYC).", "rev-vdW-DF2 single points on 4 structures in the DFT code, with a search for lower electronic states (170 atoms): 1,443 s on 16 vCPUs (AMD EPYC).", "optB88-vdW single points on 4 structures in the DFT code, with a search for lower electronic states (170 atoms): 1,511 s on 16 vCPUs (AMD EPYC).", "RPBE single points on 4 structures in the DFT code, with a search for lower electronic states (170 atoms): 1,333 s on 16 vCPUs (AMD EPYC).", "r²SCAN+rVV10 force constants by finite differences in the DFT code, 5 runs (161 to 170 atoms): 703 to 6,355 s each on 16 vCPUs (AMD EPYC, Intel Xeon).", "r²SCAN+rVV10 force constants by finite differences in the DFT code, 2 runs (2 to 9 atoms): 25 to 465 s each on 8 vCPUs (AMD EPYC, Intel Xeon)."]}